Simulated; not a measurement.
{"subject": "A step of wet etching: the Si–N bond of Si(NHSiH₃)₂F–NHSiH₃, attacked in water by HF with H₃O⁺, with 3 further water molecules", "context": "The cluster is a free molecule that stands for one site of silicon nitride, with no lattice to hold it. The etchant is met in acidified HF. Clusters and etchants are crossed systematically, so this needn't be a workable etch, and one step's rate isn't a film's etch rate.", "cluster_smiles": "F[Si:1](N[SiH3])(N[SiH3])[NH:2][SiH3]", "etchant_smiles": "[FH:3].[OH3+]", "numbered_atoms": "1 is the centre, 2 leaves it, and 3 or an atom like it attacks. Protons on N, O, S and halogens are free to move, so the names are of the starting forms.", "total_charge": 1, "method": {"search": "A learned potential (OrbMol-v2), with a correction for the solvent that we fitted to DFT, searched at random for the complexes, intermediates and saddles, with protons passing directly or by way of the other molecules. It kept only paths on which the named etchant breaks the named bond, though a water may bind the centre too, and which leave the cluster's other bonds whole. So an attack by another of the molecules, on another bond or on a capping group may be faster. Most of that search ran on a quicker network that we taught to copy the potential, which then refined the lowest. All structures are closed shells, so no path by way of radicals, or of the solid's own electrons and holes, was searched.", "structures_and_vibrations": "B3LYP-D4 in PySCF, in a C-PCM continuum of water with SMD's radii (but at least 2 Å for metals), then converged the lowest candidates, followed each saddle downhill to both its ends by relaxations in short steps, and gave the vibrations, by differences of its forces. Its basis is def2-SVP on H to F, and def2-TZVP on heavier atoms without the main groups' f functions, with diffuse functions on N, chalcogens and halogens. Every structure, vibration and energy here is from DFT or beyond. ", "energies": "Final energies are single points by PySCF, in the def2-TZVPD basis with density fitting, in SMD's continuum of water at 25 °C, with SMD18's radii for Br and I and at least 2 Å for each metal. Elements past Kr have def2's scalar-relativistic core potentials, and there is no other relativity, no spin–orbit coupling and no counterpoise correction. The second continuum is C-PCM, with 1.2 times the van der Waals radii (1.32 Å for H, and at least 2.4 Å for metals) and no surface tensions. The values in a vacuum are on the same structures. There most ions with two or more negative charges don't bind their last electrons, which only the basis holds in. CCSD(T) is a composite estimate of its basis limit in a vacuum, with ωB97M-V's solvation energy added: Hartree–Fock in quadruple zeta, MP2's correlation extrapolated from triple and quadruple zeta (both by PySCF), and Psi4's DLPNO-CCSD(T) less its local MP2 in triple zeta, with its normal cut-offs, but for a tight one on pairs and looser ones on triples. The bases are jun-cc-pV(n+d)Z for H, B to F and Al to Cl, cc-pwCVnZ for the d block, and aug-cc-pwCVnZ less its highest diffuse shell for the heavier p block, with core potentials from Cu on. The d block's outer cores and the heavier p block's d shells are correlated, and other cores are frozen. On 14 small reactions of ours, the local approximation was 0.014 eV (0.6% of their mean size) from canonical CCSD(T) on average, and at most 0.04 eV (3%), and bound every complex a little too weakly.", "charges_and_bond_orders": "Charges, Wiberg's bond orders (both in intrinsic atomic orbitals) and frontier levels are ωB97M-V's in SMD. Atoms are numbered by their lines in that point's own structure, and angles are in degrees.", "free_energies": "A free energy adds to each method's energy the zero-point and thermal terms of a rigid rotor and harmonic oscillator, with Grimme's free-rotor entropy for soft modes, at 1 mol/L. Each state is the lowest arrangement that was found for it, with no symmetry number or entropy of conformers, so values are for one bond. Changes of conformer and of hydrogen bonds, the moves of protons away from an intermediate's centre or within the reactants' and products' complexes, and a metal's uptake of water are all taken to be fast.", "barriers_and_rates": "The barrier is the largest rise in free energy along the path, from the separate reactants, their complex, or any intermediate that is reached before that rise's top. B3LYP-D4, with estimated thermal terms, judges which minima off the path are so reached. But where such a minimum seemed deep enough to raise the barrier, and its way in lay within about 30 kJ/mol of that top, ωB97M-V at 25 °C settles it for all methods. Every method's barrier is along the path that is lowest by ωB97M-V, which needn't be its own lowest. Rates are Eyring's, with no tunnelling or recrossing. The continuum is that of pure water at 25 °C at every temperature, which is a rough stand-in for a hot or concentrated bath, and its own entropy is counted in the energy. Bringing molecules together costs a gas's entropy here, so a barrier from the separate reactants probably grows too fast with temperature, by roughly 15 kJ/mol in 100 K, and these rates give no reliable activation energy."}, "known_errors": "These calculations missed their check against measurements, in every method. On 31 measured rates of molecules in water, ωB97M-V's barriers are 13 kJ/mol (17%) off on average, which is over a hundredfold in rate. It orders 49 of 53 clearly different pairs of molecules' rates rightly, but its differences are about as far off as the measured ones are large. Against 19 etch rates of Si, Ge and their compounds, each taken as one site's barrier, it's 27 kJ/mol (30%) off, and orders only 16 of 21 clear pairs rightly, so it doesn't predict selectivities. Its 22 activation energies are 30 kJ/mol (51%) too low on average. No molecule tested an oxidation, fluoride's attack on Si, or any bond of Si or Ge but Si–O, and nothing tested HfO₂, ZrO₂, a low-k film or any III–V compound but AlN. For Si–N bonds, ωB97M-V's barriers are 38 kJ/mol (40%) too low on average against six etch rates of silicon nitride, and they wrongly make it faster than silica in dilute HF. In our own tests, three new searches in place of the one, with an earlier and less thorough way of following them up, moved 102 barriers by 4 kJ/mol (6%) on average, 13 of them by over 10, and by at most 26. Converging and vibrating the structures again in a triple-zeta basis on every atom moved 21 smaller cases' barriers by 1.2 kJ/mol (1.4%) on average, and by at most 4. The forces leave out the grid's response. Adding it, on a finer grid, moved 34 structures' free energies by 0.3 kJ/mol on average (0.4% of a typical barrier), and by at most 3.", "separate_reactants": {"about": "The zero of every level is the cluster alone at 1 mol/L, and the etchant together with its waters at 1 mol/L, each in the continuum. That leaves out the coming together of HF and H₃O⁺ from a dilute bath, whose free energy is +21 kJ/mol by ωB97M-V at 1 mol/L, from three waters round each.", "cluster": {"centre": "Si2", "centre's_charge": 1.86, "centre's_neighbours": [{"atoms": "Si2–N7", "group": "NH(Si), which leaves", "length_ang": 1.703, "bond_order": 0.79, "charge": -1.2, "hydrogen_bonds_accepted": 0}, {"atoms": "Si2–F1", "group": "F", "length_ang": 1.627, "bond_order": 0.61, "charge": -0.59, "hydrogen_bonds_accepted": 0, "angle_from_the_leaving_atom": 109}, {"atoms": "Si2–N3", "group": "NH(Si)", "length_ang": 1.703, "bond_order": 0.79, "charge": -1.2, "hydrogen_bonds_accepted": 0, "angle_from_the_leaving_atom": 111}, {"atoms": "Si2–N5", "group": "NH(Si)", "length_ang": 1.704, "bond_order": 0.79, "charge": -1.2, "hydrogen_bonds_accepted": 0, "angle_from_the_leaving_atom": 110}], "highest_filled_eV": -10.02, "lowest_empty_eV": 0.86}, "etchant_with_its_waters": {"molecules": "HF + H₃O⁺ + 3 H₂O", "highest_filled_eV": -12.274, "imaginary_modes_counted_as_real_per_cm": ["30i"]}}, "mechanism": "associative: the centre takes a new group, and the bond breaks afterwards", "lowest_path_found": [{"point": "the reactants' complex", "molecules": "Si₄H₁₃N₃F⁺ + HF + 4 H₂O", "free_energy_at_25_C_kJ_per_mol": {"ωB97M-V": 20.8, "PBE0-D3(BJ)": 19.0, "r²SCAN-D4": 22.1, "LC-ωPBE-D3(BJ)": 21.1, "CCSD(T)": 20.5, "ωB97M-V in C-PCM": 17.8}, "energy_without_thermal_terms_by_ωB97M-V_kJ_per_mol": -39.8, "centre": "Si2", "centre's_charge": 1.87, "centre's_neighbours": [{"atoms": "Si2–N7", "group": "NH₂(Si), which leaves", "length_ang": 1.814, "bond_order": 0.58, "charge": -0.97, "hydrogen_bonds_accepted": 0}, {"atoms": "Si2–F1", "group": "F", "length_ang": 1.611, "bond_order": 0.64, "charge": -0.57, "hydrogen_bonds_accepted": 0, "angle_from_the_leaving_atom": 101}, {"atoms": "Si2–N3", "group": "NH(Si)", "length_ang": 1.685, "bond_order": 0.84, "charge": -1.19, "hydrogen_bonds_accepted": 0, "angle_from_the_leaving_atom": 111}, {"atoms": "Si2–N5", "group": "NH(Si)", "length_ang": 1.677, "bond_order": 0.88, "charge": -1.19, "hydrogen_bonds_accepted": 0, "angle_from_the_leaving_atom": 106}]}, {"point": "saddle 1", "what": "Between the two ends of its descents, Si2–F9 forms.", "unstable_mode_per_cm": "89i", "that_mode_mostly_changes": ["Si2–F9"], "free_energy_at_25_C_kJ_per_mol": {"ωB97M-V": 30.4, "PBE0-D3(BJ)": 36.0, "r²SCAN-D4": 33.6, "CCSD(T)": 32.3, "ωB97M-V in C-PCM": 28.7}, "energy_without_thermal_terms_by_ωB97M-V_kJ_per_mol": -29.1, "centre": "Si2", "centre's_charge": 1.86, "centre's_neighbours": [{"atoms": "Si2–N7", "group": "NH₂(Si), which leaves", "length_ang": 1.827, "bond_order": 0.56, "charge": -0.96, "hydrogen_bonds_accepted": 0}, {"atoms": "Si2–F1", "group": "F", "length_ang": 1.629, "bond_order": 0.59, "charge": -0.58, "hydrogen_bonds_accepted": 0, "angle_from_the_leaving_atom": 98}, {"atoms": "Si2–N3", "group": "NH(Si)", "length_ang": 1.684, "bond_order": 0.85, "charge": -1.18, "hydrogen_bonds_accepted": 0, "angle_from_the_leaving_atom": 112}, {"atoms": "Si2–N5", "group": "NH(Si)", "length_ang": 1.685, "bond_order": 0.85, "charge": -1.19, "hydrogen_bonds_accepted": 0, "angle_from_the_leaving_atom": 111}, {"atoms": "Si2–F9", "group": "F", "length_ang": 2.58, "bond_order": 0.1, "charge": -0.65, "hydrogen_bonds_accepted": 1, "angle_from_the_leaving_atom": 72}], "other_imaginary_modes_counted_as_real_per_cm": ["9i"]}, {"point": "intermediate 1", "what": "an adduct", "molecules": "Si₄H₁₃N₃F₂ + H₃O⁺ + 3 H₂O", "free_energy_at_25_C_kJ_per_mol": {"ωB97M-V": -11.8, "PBE0-D3(BJ)": -5.8, "r²SCAN-D4": -11.1, "LC-ωPBE-D3(BJ)": -8.3, "CCSD(T)": -10.9, "ωB97M-V in C-PCM": -5.0}, "energy_without_thermal_terms_by_ωB97M-V_kJ_per_mol": -95.5, "centre": "Si2", "centre's_charge": 1.83, "centre's_neighbours": [{"atoms": "Si2–N7", "group": "NH₂(Si), which leaves", "length_ang": 1.878, "bond_order": 0.52, "charge": -0.93, "hydrogen_bonds_accepted": 0}, {"atoms": "Si2–F1", "group": "F", "length_ang": 1.708, "bond_order": 0.48, "charge": -0.64, "hydrogen_bonds_accepted": 0, "angle_from_the_leaving_atom": 87}, {"atoms": "Si2–N3", "group": "NH(Si)", "length_ang": 1.715, "bond_order": 0.8, "charge": -1.17, "hydrogen_bonds_accepted": 0, "angle_from_the_leaving_atom": 116}, {"atoms": "Si2–N5", "group": "NH(Si)", "length_ang": 1.751, "bond_order": 0.73, "charge": -1.14, "hydrogen_bonds_accepted": 1, "angle_from_the_leaving_atom": 115}, {"atoms": "Si2–F9", "group": "F", "length_ang": 1.737, "bond_order": 0.45, "charge": -0.61, "hydrogen_bonds_accepted": 1, "angle_from_the_leaving_atom": 87}]}, {"point": "saddle 2", "what": "Between the two ends of its descents, H35 moves from O13 to N5.", "unstable_mode_per_cm": "946i", "that_mode_mostly_changes": ["N5–H35", "O13–H35"], "free_energy_at_25_C_kJ_per_mol": {"ωB97M-V": -16.0, "PBE0-D3(BJ)": -12.4, "r²SCAN-D4": -17.5, "LC-ωPBE-D3(BJ)": -14.5, "CCSD(T)": -15.8, "ωB97M-V in C-PCM": -18.7}, "energy_without_thermal_terms_by_ωB97M-V_kJ_per_mol": -86.4, "note": "By ωB97M-V, with the thermal terms, it lies under a neighbouring minimum, and so is no barrier from that side.", "centre": "Si2", "centre's_charge": 1.85, "centre's_neighbours": [{"atoms": "Si2–N7", "group": "NH₂(Si), which leaves", "length_ang": 1.858, "bond_order": 0.54, "charge": -0.95, "hydrogen_bonds_accepted": 0}, {"atoms": "Si2–F1", "group": "F", "length_ang": 1.698, "bond_order": 0.51, "charge": -0.64, "hydrogen_bonds_accepted": 0, "angle_from_the_leaving_atom": 88}, {"atoms": "Si2–N3", "group": "NH(Si)", "length_ang": 1.712, "bond_order": 0.82, "charge": -1.17, "hydrogen_bonds_accepted": 0, "angle_from_the_leaving_atom": 118}, {"atoms": "Si2–N5", "group": "NH(Si)", "length_ang": 1.796, "bond_order": 0.65, "charge": -1.06, "hydrogen_bonds_accepted": 1, "angle_from_the_leaving_atom": 114}, {"atoms": "Si2–F9", "group": "F", "length_ang": 1.721, "bond_order": 0.46, "charge": -0.63, "hydrogen_bonds_accepted": 0, "angle_from_the_leaving_atom": 88}], "other_changing_bonds": [{"atoms": "N5–H35", "length_ang": 1.325, "bond_order": 0.4}, {"atoms": "O13–H35", "length_ang": 1.2, "bond_order": 0.44}]}, {"point": "intermediate 2", "what": "an adduct", "molecules": "Si₄H₁₄N₃F₂⁺ + 4 H₂O", "free_energy_at_25_C_kJ_per_mol": {"ωB97M-V": -25.1, "PBE0-D3(BJ)": -14.4, "r²SCAN-D4": -17.8, "LC-ωPBE-D3(BJ)": -19.0, "CCSD(T)": -28.6, "ωB97M-V in C-PCM": -27.9}, "energy_without_thermal_terms_by_ωB97M-V_kJ_per_mol": -105.9, "note": "It's the same molecule as intermediate 3, but for its conformer and any protons away from the centre, with a like group named as the one that leaves. So no saddle need be crossed between them.", "centre": "Si2", "centre's_charge": 1.86, "centre's_neighbours": [{"atoms": "Si2–N7", "group": "NH₂(Si), which leaves", "length_ang": 1.844, "bond_order": 0.56, "charge": -0.95, "hydrogen_bonds_accepted": 0}, {"atoms": "Si2–F1", "group": "F", "length_ang": 1.702, "bond_order": 0.5, "charge": -0.61, "hydrogen_bonds_accepted": 1, "angle_from_the_leaving_atom": 89}, {"atoms": "Si2–N3", "group": "NH(Si)", "length_ang": 1.701, "bond_order": 0.85, "charge": -1.16, "hydrogen_bonds_accepted": 0, "angle_from_the_leaving_atom": 121}, {"atoms": "Si2–N5", "group": "NH₂(Si)", "length_ang": 1.849, "bond_order": 0.57, "charge": -0.95, "hydrogen_bonds_accepted": 0, "angle_from_the_leaving_atom": 112}, {"atoms": "Si2–F9", "group": "F", "length_ang": 1.702, "bond_order": 0.48, "charge": -0.62, "hydrogen_bonds_accepted": 0, "angle_from_the_leaving_atom": 89}]}, {"point": "intermediate 3", "what": "an adduct", "molecules": "Si₄H₁₄N₃F₂⁺ + 4 H₂O", "free_energy_at_25_C_kJ_per_mol": {"ωB97M-V": -26.2, "PBE0-D3(BJ)": -16.8, "r²SCAN-D4": -18.5, "LC-ωPBE-D3(BJ)": -22.0, "CCSD(T)": -29.0, "ωB97M-V in C-PCM": -29.5}, "energy_without_thermal_terms_by_ωB97M-V_kJ_per_mol": -105.5, "note": "It's the same molecule as intermediate 2, but for its conformer and any protons away from the centre, with a like group named as the one that leaves. So no saddle need be crossed between them.", "centre": "Si2", "centre's_charge": 1.87, "centre's_neighbours": [{"atoms": "Si2–N7", "group": "NH(Si), which leaves", "length_ang": 1.703, "bond_order": 0.84, "charge": -1.17, "hydrogen_bonds_accepted": 0}, {"atoms": "Si2–F1", "group": "F", "length_ang": 1.688, "bond_order": 0.52, "charge": -0.64, "hydrogen_bonds_accepted": 0, "angle_from_the_leaving_atom": 95}, {"atoms": "Si2–N3", "group": "NH₂(Si)", "length_ang": 1.85, "bond_order": 0.57, "charge": -0.96, "hydrogen_bonds_accepted": 0, "angle_from_the_leaving_atom": 124}, {"atoms": "Si2–N5", "group": "NH₂(Si)", "length_ang": 1.846, "bond_order": 0.56, "charge": -0.95, "hydrogen_bonds_accepted": 0, "angle_from_the_leaving_atom": 120}, {"atoms": "Si2–F9", "group": "F", "length_ang": 1.706, "bond_order": 0.47, "charge": -0.62, "hydrogen_bonds_accepted": 0, "angle_from_the_leaving_atom": 92}]}, {"point": "saddle 3", "what": "Between the two ends of its descents, Si2–O12 forms.", "unstable_mode_per_cm": "95i", "that_mode_mostly_changes": ["Si2–O12"], "free_energy_at_25_C_kJ_per_mol": {"ωB97M-V": -20.5, "PBE0-D3(BJ)": -3.6, "r²SCAN-D4": -8.7, "LC-ωPBE-D3(BJ)": -12.5, "CCSD(T)": -21.9, "ωB97M-V in C-PCM": -29.0}, "energy_without_thermal_terms_by_ωB97M-V_kJ_per_mol": -96.4, "centre": "Si2", "centre's_charge": 1.87, "centre's_neighbours": [{"atoms": "Si2–N7", "group": "NH(Si), which leaves", "length_ang": 1.712, "bond_order": 0.77, "charge": -1.19, "hydrogen_bonds_accepted": 0}, {"atoms": "Si2–F1", "group": "F", "length_ang": 1.673, "bond_order": 0.52, "charge": -0.6, "hydrogen_bonds_accepted": 0, "angle_from_the_leaving_atom": 99}, {"atoms": "Si2–N3", "group": "NH₂(Si)", "length_ang": 1.882, "bond_order": 0.54, "charge": -0.94, "hydrogen_bonds_accepted": 0, "angle_from_the_leaving_atom": 107}, {"atoms": "Si2–N5", "group": "NH₂(Si)", "length_ang": 1.901, "bond_order": 0.52, "charge": -0.93, "hydrogen_bonds_accepted": 0, "angle_from_the_leaving_atom": 109}, {"atoms": "Si2–F9", "group": "F", "length_ang": 1.669, "bond_order": 0.55, "charge": -0.62, "hydrogen_bonds_accepted": 0, "angle_from_the_leaving_atom": 100}, {"atoms": "Si2–O12", "group": "OH₂", "length_ang": 2.838, "bond_order": 0.08, "charge": -0.8, "hydrogen_bonds_accepted": 1, "angle_from_the_leaving_atom": 177}]}, {"point": "intermediate 4", "what": "an adduct", "molecules": "Si₄H₁₆N₃OF₂⁺ + 3 H₂O", "free_energy_at_25_C_kJ_per_mol": {"ωB97M-V": -57.3, "PBE0-D3(BJ)": -40.7, "r²SCAN-D4": -48.6, "LC-ωPBE-D3(BJ)": -52.9, "CCSD(T)": -56.6, "ωB97M-V in C-PCM": -62.0}, "energy_without_thermal_terms_by_ωB97M-V_kJ_per_mol": -137.2, "note": "It's the same molecule as intermediate 11, but for its conformer and any protons away from the centre, with a like group named as the one that leaves. So no saddle need be crossed between them.", "centre": "Si2", "centre's_charge": 1.83, "centre's_neighbours": [{"atoms": "Si2–N7", "group": "NH(Si), which leaves", "length_ang": 1.771, "bond_order": 0.67, "charge": -1.19, "hydrogen_bonds_accepted": 0}, {"atoms": "Si2–F1", "group": "F", "length_ang": 1.69, "bond_order": 0.49, "charge": -0.62, "hydrogen_bonds_accepted": 0, "angle_from_the_leaving_atom": 93}, {"atoms": "Si2–N3", "group": "NH₂(Si)", "length_ang": 1.949, "bond_order": 0.46, "charge": -0.93, "hydrogen_bonds_accepted": 0, "angle_from_the_leaving_atom": 94}, {"atoms": "Si2–N5", "group": "NH₂(Si)", "length_ang": 1.972, "bond_order": 0.44, "charge": -0.92, "hydrogen_bonds_accepted": 0, "angle_from_the_leaving_atom": 95}, {"atoms": "Si2–F9", "group": "F", "length_ang": 1.682, "bond_order": 0.52, "charge": -0.63, "hydrogen_bonds_accepted": 0, "angle_from_the_leaving_atom": 95}, {"atoms": "Si2–O12", "group": "OH₂", "length_ang": 1.87, "bond_order": 0.43, "charge": -0.71, "hydrogen_bonds_accepted": 0, "angle_from_the_leaving_atom": 178}], "imaginary_modes_counted_as_real_per_cm": ["40i"]}, {"point": "saddle 4", "what": "Between the two ends of its descents, H31 moves from O12 to O10.", "unstable_mode_per_cm": "445i", "that_mode_mostly_changes": ["O10–H31", "O12–H31"], "free_energy_at_25_C_kJ_per_mol": {"ωB97M-V": -44.8, "PBE0-D3(BJ)": -32.7, "r²SCAN-D4": -41.8, "LC-ωPBE-D3(BJ)": -43.5, "CCSD(T)": -41.0, "ωB97M-V in C-PCM": -42.5}, "energy_without_thermal_terms_by_ωB97M-V_kJ_per_mol": -122.8, "note": "By ωB97M-V, with the thermal terms, it lies under a neighbouring minimum, and so is no barrier from that side.", "centre": "Si2", "centre's_charge": 1.83, "centre's_neighbours": [{"atoms": "Si2–N7", "group": "NH(Si), which leaves", "length_ang": 1.769, "bond_order": 0.67, "charge": -1.2, "hydrogen_bonds_accepted": 0}, {"atoms": "Si2–F1", "group": "F", "length_ang": 1.706, "bond_order": 0.51, "charge": -0.64, "hydrogen_bonds_accepted": 0, "angle_from_the_leaving_atom": 178}, {"atoms": "Si2–N3", "group": "NH₂(Si)", "length_ang": 1.98, "bond_order": 0.43, "charge": -0.92, "hydrogen_bonds_accepted": 0, "angle_from_the_leaving_atom": 93}, {"atoms": "Si2–N5", "group": "NH₂(Si)", "length_ang": 1.962, "bond_order": 0.45, "charge": -0.92, "hydrogen_bonds_accepted": 0, "angle_from_the_leaving_atom": 95}, {"atoms": "Si2–F9", "group": "F", "length_ang": 1.699, "bond_order": 0.5, "charge": -0.61, "hydrogen_bonds_accepted": 0, "angle_from_the_leaving_atom": 92}, {"atoms": "Si2–O12", "group": "OH₂", "length_ang": 1.815, "bond_order": 0.48, "charge": -0.75, "hydrogen_bonds_accepted": 0, "angle_from_the_leaving_atom": 91}], "other_changing_bonds": [{"atoms": "O10–H31", "length_ang": 1.229, "bond_order": 0.4}, {"atoms": "O12–H31", "length_ang": 1.185, "bond_order": 0.44}]}, {"point": "intermediate 5", "what": "an adduct", "molecules": "Si₄H₁₅N₃OF₂ + H₃O⁺ + 2 H₂O", "free_energy_at_25_C_kJ_per_mol": {"ωB97M-V": -40.2, "PBE0-D3(BJ)": -27.5, "r²SCAN-D4": -36.5, "LC-ωPBE-D3(BJ)": -38.0, "CCSD(T)": -35.9, "ωB97M-V in C-PCM": -35.2}, "energy_without_thermal_terms_by_ωB97M-V_kJ_per_mol": -124.1, "note": "It's the same molecule as intermediate 10, but for its conformer and any protons away from the centre, with a like group named as the one that leaves. So no saddle need be crossed between them.", "centre": "Si2", "centre's_charge": 1.83, "centre's_neighbours": [{"atoms": "Si2–N7", "group": "NH(Si), which leaves", "length_ang": 1.775, "bond_order": 0.66, "charge": -1.19, "hydrogen_bonds_accepted": 0}, {"atoms": "Si2–F1", "group": "F", "length_ang": 1.714, "bond_order": 0.5, "charge": -0.64, "hydrogen_bonds_accepted": 0, "angle_from_the_leaving_atom": 179}, {"atoms": "Si2–N3", "group": "NH₂(Si)", "length_ang": 1.987, "bond_order": 0.42, "charge": -0.92, "hydrogen_bonds_accepted": 0, "angle_from_the_leaving_atom": 93}, {"atoms": "Si2–N5", "group": "NH₂(Si)", "length_ang": 1.972, "bond_order": 0.44, "charge": -0.92, "hydrogen_bonds_accepted": 0, "angle_from_the_leaving_atom": 95}, {"atoms": "Si2–F9", "group": "F", "length_ang": 1.71, "bond_order": 0.48, "charge": -0.62, "hydrogen_bonds_accepted": 0, "angle_from_the_leaving_atom": 91}, {"atoms": "Si2–O12", "group": "OH", "length_ang": 1.773, "bond_order": 0.53, "charge": -0.82, "hydrogen_bonds_accepted": 1, "angle_from_the_leaving_atom": 91}], "imaginary_modes_counted_as_real_per_cm": ["15i"]}, {"point": "saddle 5", "what": "Between the two ends of its descents, H26 moves from O11 to N7 and H33 moves from O13 to O11.", "unstable_mode_per_cm": "576i", "that_mode_mostly_changes": ["O13–H33", "O11–H33"], "free_energy_at_25_C_kJ_per_mol": {"ωB97M-V": -27.8, "PBE0-D3(BJ)": -22.3, "r²SCAN-D4": -33.3, "LC-ωPBE-D3(BJ)": -29.8, "CCSD(T)": -20.7, "ωB97M-V in C-PCM": -25.1}, "energy_without_thermal_terms_by_ωB97M-V_kJ_per_mol": -114.7, "centre": "Si2", "centre's_charge": 1.82, "centre's_neighbours": [{"atoms": "Si2–N7", "group": "NH(Si), which leaves", "length_ang": 1.828, "bond_order": 0.6, "charge": -1.14, "hydrogen_bonds_accepted": 1}, {"atoms": "Si2–F1", "group": "F", "length_ang": 1.712, "bond_order": 0.5, "charge": -0.64, "hydrogen_bonds_accepted": 0, "angle_from_the_leaving_atom": 179}, {"atoms": "Si2–N3", "group": "NH₂(Si)", "length_ang": 1.989, "bond_order": 0.43, "charge": -0.92, "hydrogen_bonds_accepted": 0, "angle_from_the_leaving_atom": 93}, {"atoms": "Si2–N5", "group": "NH₂(Si)", "length_ang": 1.975, "bond_order": 0.44, "charge": -0.92, "hydrogen_bonds_accepted": 0, "angle_from_the_leaving_atom": 94}, {"atoms": "Si2–F9", "group": "F", "length_ang": 1.711, "bond_order": 0.48, "charge": -0.61, "hydrogen_bonds_accepted": 0, "angle_from_the_leaving_atom": 90}, {"atoms": "Si2–O12", "group": "OH", "length_ang": 1.736, "bond_order": 0.58, "charge": -0.88, "hydrogen_bonds_accepted": 1, "angle_from_the_leaving_atom": 90}], "other_changing_bonds": [{"atoms": "N7–H26", "length_ang": 1.617, "bond_order": 0.19}, {"atoms": "O11–H26", "length_ang": 1.043, "bond_order": 0.64}, {"atoms": "O11–H33", "length_ang": 1.19, "bond_order": 0.43}, {"atoms": "O13–H33", "length_ang": 1.226, "bond_order": 0.4}], "other_imaginary_modes_counted_as_real_per_cm": ["14i"]}, {"point": "intermediate 6", "what": "an adduct", "molecules": "Si₄H₁₆N₃OF₂⁺ + 3 H₂O", "free_energy_at_25_C_kJ_per_mol": {"ωB97M-V": -84.0, "PBE0-D3(BJ)": -66.6, "r²SCAN-D4": -75.3, "LC-ωPBE-D3(BJ)": -79.9, "CCSD(T)": -85.3, "ωB97M-V in C-PCM": -88.7}, "energy_without_thermal_terms_by_ωB97M-V_kJ_per_mol": -173.7, "centre": "Si2", "centre's_charge": 1.83, "centre's_neighbours": [{"atoms": "Si2–N7", "group": "NH₂(Si), which leaves", "length_ang": 1.937, "bond_order": 0.48, "charge": -0.94, "hydrogen_bonds_accepted": 0}, {"atoms": "Si2–F1", "group": "F", "length_ang": 1.695, "bond_order": 0.51, "charge": -0.6, "hydrogen_bonds_accepted": 0, "angle_from_the_leaving_atom": 179}, {"atoms": "Si2–N3", "group": "NH₂(Si)", "length_ang": 1.949, "bond_order": 0.47, "charge": -0.93, "hydrogen_bonds_accepted": 0, "angle_from_the_leaving_atom": 90}, {"atoms": "Si2–N5", "group": "NH₂(Si)", "length_ang": 1.948, "bond_order": 0.47, "charge": -0.93, "hydrogen_bonds_accepted": 0, "angle_from_the_leaving_atom": 90}, {"atoms": "Si2–F9", "group": "F", "length_ang": 1.698, "bond_order": 0.5, "charge": -0.62, "hydrogen_bonds_accepted": 0, "angle_from_the_leaving_atom": 89}, {"atoms": "Si2–O12", "group": "OH", "length_ang": 1.718, "bond_order": 0.61, "charge": -0.9, "hydrogen_bonds_accepted": 1, "angle_from_the_leaving_atom": 88}]}, {"point": "saddle 6", "what": "Between the two ends of its descents, Si2–N7 breaks.", "unstable_mode_per_cm": "60i", "that_mode_mostly_changes": ["Si2–N7"], "free_energy_at_25_C_kJ_per_mol": {"ωB97M-V": -47.6, "PBE0-D3(BJ)": -27.9, "r²SCAN-D4": -39.7, "LC-ωPBE-D3(BJ)": -36.1, "CCSD(T)": -50.4, "ωB97M-V in C-PCM": -51.3}, "energy_without_thermal_terms_by_ωB97M-V_kJ_per_mol": -123.1, "centre": "Si2", "centre's_charge": 1.91, "centre's_neighbours": [{"atoms": "Si2–N7", "group": "NH₂(Si), which leaves", "length_ang": 3.071, "bond_order": 0.05, "charge": -1.02, "hydrogen_bonds_accepted": 0}, {"atoms": "Si2–F1", "group": "F", "length_ang": 1.632, "bond_order": 0.58, "charge": -0.6, "hydrogen_bonds_accepted": 0, "angle_from_the_leaving_atom": 173}, {"atoms": "Si2–N3", "group": "NH₂(Si)", "length_ang": 1.915, "bond_order": 0.49, "charge": -0.94, "hydrogen_bonds_accepted": 0, "angle_from_the_leaving_atom": 94}, {"atoms": "Si2–N5", "group": "NH₂(Si)", "length_ang": 1.927, "bond_order": 0.49, "charge": -0.93, "hydrogen_bonds_accepted": 0, "angle_from_the_leaving_atom": 83}, {"atoms": "Si2–F9", "group": "F", "length_ang": 1.64, "bond_order": 0.57, "charge": -0.58, "hydrogen_bonds_accepted": 0, "angle_from_the_leaving_atom": 70}, {"atoms": "Si2–O12", "group": "OH", "length_ang": 1.631, "bond_order": 0.78, "charge": -0.91, "hydrogen_bonds_accepted": 0, "angle_from_the_leaving_atom": 72}]}, {"point": "the products' complex", "molecules": "Si₃H₁₀N₂OF₂ + SiH₆N⁺ + 3 H₂O", "free_energy_at_25_C_kJ_per_mol": {"ωB97M-V": -76.9, "PBE0-D3(BJ)": -65.2, "r²SCAN-D4": -72.0, "LC-ωPBE-D3(BJ)": -69.6, "CCSD(T)": -81.8, "ωB97M-V in C-PCM": -84.5}, "energy_without_thermal_terms_by_ωB97M-V_kJ_per_mol": -154.9, "centre": "Si2", "centre's_charge": 1.89, "centre's_neighbours": [{"atoms": "Si2–N7", "group": "NH₃(Si), which leaves", "length_ang": 3.692, "bond_order": 0, "charge": -0.79, "hydrogen_bonds_accepted": 0}, {"atoms": "Si2–F1", "group": "F", "length_ang": 1.64, "bond_order": 0.58, "charge": -0.6, "hydrogen_bonds_accepted": 0}, {"atoms": "Si2–N3", "group": "NH₂(Si)", "length_ang": 1.964, "bond_order": 0.44, "charge": -0.94, "hydrogen_bonds_accepted": 0}, {"atoms": "Si2–N5", "group": "NH(Si)", "length_ang": 1.728, "bond_order": 0.76, "charge": -1.18, "hydrogen_bonds_accepted": 1}, {"atoms": "Si2–F9", "group": "F", "length_ang": 1.721, "bond_order": 0.48, "charge": -0.6, "hydrogen_bonds_accepted": 1}, {"atoms": "Si2–O11", "group": "OH", "length_ang": 1.659, "bond_order": 0.73, "charge": -0.9, "hydrogen_bonds_accepted": 0}]}], "barrier": {"at_25_C_kJ_per_mol": {"ωB97M-V": 36.3, "PBE0-D3(BJ)": 38.7, "r²SCAN-D4": 35.6, "LC-ωPBE-D3(BJ)": 43.8, "CCSD(T)": 35.9, "ωB97M-V in C-PCM": 37.3}, "range_over_the_methods_kJ_per_mol": 8.2, "by_ωB97M-V_it_runs": "from intermediate 6 to saddle 6", "its_parts_by_ωB97M-V_kJ_per_mol": {"energy_in_a_vacuum": 47.6, "the_continuum": 2.9, "zero_point_energy": -9.8, "thermal_enthalpy": 2.5, "minus_T_times_entropy": -7.0}, "the_same_rise_by_the_structures'_B3LYP-D4_kJ_per_mol": 37.4}, "rates": [{"celsius": 25, "barrier_by_ωB97M-V_kJ_per_mol": 36.3, "log10_of_the_rate_per_second_with_1_mol_per_L_of_etchant_with_its_parts_together": {"ωB97M-V": 6.4, "PBE0-D3(BJ)": 6.0, "r²SCAN-D4": 6.6, "LC-ωPBE-D3(BJ)": 5.1, "CCSD(T)": 6.5, "ωB97M-V in C-PCM": 6.3}}, {"celsius": 80, "barrier_by_ωB97M-V_kJ_per_mol": 39.7, "log10_of_the_rate_per_second_with_1_mol_per_L_of_etchant_with_its_parts_together": {"ωB97M-V": 7.0, "PBE0-D3(BJ)": 6.2, "r²SCAN-D4": 6.5, "LC-ωPBE-D3(BJ)": 6.4, "CCSD(T)": 6.7, "ωB97M-V in C-PCM": 6.9}}], "another_path": {"mechanism": "associative: the centre takes a new group, and the bond breaks afterwards", "points": ["the reactants' complex", {"point": "saddle 7", "what": "Between the two ends of its descents, Si2–O13 forms.", "unstable_mode_per_cm": "28i", "that_mode_mostly_changes": ["Si2–O13"], "free_energy_at_25_C_kJ_per_mol": {"ωB97M-V": 37.2, "PBE0-D3(BJ)": 43.5, "r²SCAN-D4": 40.6, "LC-ωPBE-D3(BJ)": 43.9, "CCSD(T)": 37.2, "ωB97M-V in C-PCM": 32.5}, "energy_without_thermal_terms_by_ωB97M-V_kJ_per_mol": -26.7, "centre": "Si2", "centre's_charge": 1.86, "centre's_neighbours": [{"atoms": "Si2–N7", "group": "NH₂(Si), which leaves", "length_ang": 1.829, "bond_order": 0.56, "charge": -0.96, "hydrogen_bonds_accepted": 0}, {"atoms": "Si2–F1", "group": "F", "length_ang": 1.626, "bond_order": 0.6, "charge": -0.57, "hydrogen_bonds_accepted": 0, "angle_from_the_leaving_atom": 99}, {"atoms": "Si2–N3", "group": "NH(Si)", "length_ang": 1.683, "bond_order": 0.85, "charge": -1.19, "hydrogen_bonds_accepted": 0, "angle_from_the_leaving_atom": 111}, {"atoms": "Si2–N5", "group": "NH(Si)", "length_ang": 1.683, "bond_order": 0.85, "charge": -1.19, "hydrogen_bonds_accepted": 0, "angle_from_the_leaving_atom": 110}, {"atoms": "Si2–O13", "group": "OH₂", "length_ang": 2.824, "bond_order": 0.07, "charge": -0.76, "hydrogen_bonds_accepted": 1, "angle_from_the_leaving_atom": 77}]}, {"point": "intermediate 7", "what": "an adduct", "molecules": "Si₄H₁₅N₃OF⁺ + HF + 3 H₂O", "free_energy_at_25_C_kJ_per_mol": {"ωB97M-V": 20.9, "PBE0-D3(BJ)": 25.2, "r²SCAN-D4": 22.8, "LC-ωPBE-D3(BJ)": 20.4, "CCSD(T)": 21.9, "ωB97M-V in C-PCM": 25.7}, "energy_without_thermal_terms_by_ωB97M-V_kJ_per_mol": -56.5, "note": "It's the same molecule as intermediate 8, but for its conformer and any protons away from the centre, with a like group named as the one that leaves. So no saddle need be crossed between them.", "centre": "Si2", "centre's_charge": 1.79, "centre's_neighbours": [{"atoms": "Si2–N7", "group": "NH₂(Si), which leaves", "length_ang": 1.873, "bond_order": 0.53, "charge": -0.93, "hydrogen_bonds_accepted": 0}, {"atoms": "Si2–F1", "group": "F", "length_ang": 1.709, "bond_order": 0.48, "charge": -0.62, "hydrogen_bonds_accepted": 0, "angle_from_the_leaving_atom": 88}, {"atoms": "Si2–N3", "group": "NH(Si)", "length_ang": 1.712, "bond_order": 0.81, "charge": -1.17, "hydrogen_bonds_accepted": 0, "angle_from_the_leaving_atom": 115}, {"atoms": "Si2–N5", "group": "NH(Si)", "length_ang": 1.735, "bond_order": 0.77, "charge": -1.15, "hydrogen_bonds_accepted": 1, "angle_from_the_leaving_atom": 116}, {"atoms": "Si2–O11", "group": "OH₂", "length_ang": 1.854, "bond_order": 0.45, "charge": -0.72, "hydrogen_bonds_accepted": 0, "angle_from_the_leaving_atom": 86}], "imaginary_modes_counted_as_real_per_cm": ["21i"]}, {"point": "intermediate 8", "what": "an adduct", "molecules": "Si₄H₁₅N₃OF⁺ + HF + 3 H₂O", "free_energy_at_25_C_kJ_per_mol": {"ωB97M-V": 24.9, "PBE0-D3(BJ)": 29.7, "r²SCAN-D4": 27.1, "LC-ωPBE-D3(BJ)": 26.4, "CCSD(T)": 24.8, "ωB97M-V in C-PCM": 24.8}, "energy_without_thermal_terms_by_ωB97M-V_kJ_per_mol": -48.0, "note": "It's the same molecule as intermediate 7, but for its conformer and any protons away from the centre, with a like group named as the one that leaves. So no saddle need be crossed between them.", "centre": "Si2", "centre's_charge": 1.8, "centre's_neighbours": [{"atoms": "Si2–N7", "group": "NH(Si), which leaves", "length_ang": 1.763, "bond_order": 0.72, "charge": -1.12, "hydrogen_bonds_accepted": 1}, {"atoms": "Si2–F1", "group": "F", "length_ang": 1.715, "bond_order": 0.46, "charge": -0.6, "hydrogen_bonds_accepted": 0, "angle_from_the_leaving_atom": 90}, {"atoms": "Si2–N3", "group": "NH(Si)", "length_ang": 1.707, "bond_order": 0.84, "charge": -1.16, "hydrogen_bonds_accepted": 0, "angle_from_the_leaving_atom": 127}, {"atoms": "Si2–N5", "group": "NH₂(Si)", "length_ang": 1.863, "bond_order": 0.55, "charge": -0.94, "hydrogen_bonds_accepted": 0, "angle_from_the_leaving_atom": 115}, {"atoms": "Si2–O11", "group": "OH₂", "length_ang": 1.849, "bond_order": 0.46, "charge": -0.73, "hydrogen_bonds_accepted": 0, "angle_from_the_leaving_atom": 92}], "imaginary_modes_counted_as_real_per_cm": ["10i"]}, {"point": "saddle 8", "what": "Between the two ends of its descents, H26 moves from F9 to N7, H29 moves from O10 to F9, H31 moves from O11 to O13 and H34 moves from O13 to O10.", "unstable_mode_per_cm": "459i", "that_mode_mostly_changes": ["N7–H26", "F9–H26"], "free_energy_at_25_C_kJ_per_mol": {"ωB97M-V": 36.8, "PBE0-D3(BJ)": 34.3, "r²SCAN-D4": 28.9, "LC-ωPBE-D3(BJ)": 30.7, "CCSD(T)": 43.7, "ωB97M-V in C-PCM": 46.2}, "energy_without_thermal_terms_by_ωB97M-V_kJ_per_mol": -35.7, "centre": "Si2", "centre's_charge": 1.81, "centre's_neighbours": [{"atoms": "Si2–N7", "group": "NH(Si), which leaves", "length_ang": 1.796, "bond_order": 0.64, "charge": -1.06, "hydrogen_bonds_accepted": 1}, {"atoms": "Si2–F1", "group": "F", "length_ang": 1.722, "bond_order": 0.48, "charge": -0.63, "hydrogen_bonds_accepted": 0, "angle_from_the_leaving_atom": 89}, {"atoms": "Si2–N3", "group": "NH(Si)", "length_ang": 1.713, "bond_order": 0.83, "charge": -1.16, "hydrogen_bonds_accepted": 0, "angle_from_the_leaving_atom": 128}, {"atoms": "Si2–N5", "group": "NH₂(Si)", "length_ang": 1.886, "bond_order": 0.52, "charge": -0.92, "hydrogen_bonds_accepted": 0, "angle_from_the_leaving_atom": 114}, {"atoms": "Si2–O11", "group": "OH", "length_ang": 1.752, "bond_order": 0.55, "charge": -0.85, "hydrogen_bonds_accepted": 1, "angle_from_the_leaving_atom": 90}], "other_changing_bonds": [{"atoms": "N7–H26", "length_ang": 1.292, "bond_order": 0.42}, {"atoms": "F9–H26", "length_ang": 1.15, "bond_order": 0.4}, {"atoms": "F9–H29", "length_ang": 1.626, "bond_order": 0.11}, {"atoms": "O10–H34", "length_ang": 1.465, "bond_order": 0.23}, {"atoms": "O11–H31", "length_ang": 1.389, "bond_order": 0.27}, {"atoms": "O13–H31", "length_ang": 1.078, "bond_order": 0.56}, {"atoms": "O13–H34", "length_ang": 1.049, "bond_order": 0.61}]}, {"point": "intermediate 9", "what": "an adduct", "molecules": "Si₄H₁₅N₃OF⁺ + HF + 3 H₂O", "free_energy_at_25_C_kJ_per_mol": {"ωB97M-V": -9.5, "PBE0-D3(BJ)": -3.4, "r²SCAN-D4": -6.5, "LC-ωPBE-D3(BJ)": -10.6, "CCSD(T)": -7.5, "ωB97M-V in C-PCM": -9.1}, "energy_without_thermal_terms_by_ωB97M-V_kJ_per_mol": -83.0, "centre": "Si2", "centre's_charge": 1.82, "centre's_neighbours": [{"atoms": "Si2–N7", "group": "NH₂(Si), which leaves", "length_ang": 1.986, "bond_order": 0.44, "charge": -0.93, "hydrogen_bonds_accepted": 0}, {"atoms": "Si2–F1", "group": "F", "length_ang": 1.705, "bond_order": 0.49, "charge": -0.61, "hydrogen_bonds_accepted": 0, "angle_from_the_leaving_atom": 176}, {"atoms": "Si2–N3", "group": "NH(Si)", "length_ang": 1.708, "bond_order": 0.83, "charge": -1.16, "hydrogen_bonds_accepted": 0, "angle_from_the_leaving_atom": 91}, {"atoms": "Si2–N5", "group": "NH₂(Si)", "length_ang": 1.853, "bond_order": 0.55, "charge": -0.96, "hydrogen_bonds_accepted": 0, "angle_from_the_leaving_atom": 89}, {"atoms": "Si2–O11", "group": "OH", "length_ang": 1.665, "bond_order": 0.72, "charge": -0.86, "hydrogen_bonds_accepted": 1, "angle_from_the_leaving_atom": 86}], "imaginary_modes_counted_as_real_per_cm": ["6i"]}, {"point": "saddle 9", "what": "Between the two ends of its descents, Si2–F9 forms and H34 moves from F9 to O13.", "unstable_mode_per_cm": "137i", "that_mode_mostly_changes": ["Si2–F9", "O13–H34", "F9–H34"], "free_energy_at_25_C_kJ_per_mol": {"ωB97M-V": 10.3, "PBE0-D3(BJ)": 25.4, "r²SCAN-D4": 14.9, "LC-ωPBE-D3(BJ)": 16.5, "CCSD(T)": 16.0, "ωB97M-V in C-PCM": 8.0}, "energy_without_thermal_terms_by_ωB97M-V_kJ_per_mol": -66.7, "centre": "Si2", "centre's_charge": 1.81, "centre's_neighbours": [{"atoms": "Si2–N7", "group": "NH₂(Si), which leaves", "length_ang": 1.932, "bond_order": 0.47, "charge": -0.92, "hydrogen_bonds_accepted": 0}, {"atoms": "Si2–F1", "group": "F", "length_ang": 1.685, "bond_order": 0.52, "charge": -0.6, "hydrogen_bonds_accepted": 0, "angle_from_the_leaving_atom": 86}, {"atoms": "Si2–N3", "group": "NH(Si)", "length_ang": 1.734, "bond_order": 0.72, "charge": -1.2, "hydrogen_bonds_accepted": 0, "angle_from_the_leaving_atom": 101}, {"atoms": "Si2–N5", "group": "NH₂(Si)", "length_ang": 1.95, "bond_order": 0.47, "charge": -0.91, "hydrogen_bonds_accepted": 0, "angle_from_the_leaving_atom": 158}, {"atoms": "Si2–F9", "group": "FH", "length_ang": 2.312, "bond_order": 0.16, "charge": -0.56, "hydrogen_bonds_accepted": 0, "angle_from_the_leaving_atom": 78}, {"atoms": "Si2–O11", "group": "OH", "length_ang": 1.676, "bond_order": 0.69, "charge": -0.91, "hydrogen_bonds_accepted": 0, "angle_from_the_leaving_atom": 87}], "other_changing_bonds": [{"atoms": "F9–H34", "length_ang": 1.104, "bond_order": 0.44}, {"atoms": "O13–H34", "length_ang": 1.25, "bond_order": 0.38}]}, {"point": "intermediate 10", "what": "an adduct", "molecules": "Si₄H₁₅N₃OF₂ + H₃O⁺ + 2 H₂O", "energy_without_thermal_terms_by_ωB97M-V_kJ_per_mol": -124.2, "note": "It's the same molecule as intermediate 5, but for its conformer and any protons away from the centre, with a like group named as the one that leaves. So no saddle need be crossed between them.", "centre": "Si2", "centre's_charge": 1.83, "centre's_neighbours": [{"atoms": "Si2–N7", "group": "NH₂(Si), which leaves", "length_ang": 1.972, "bond_order": 0.44, "charge": -0.92, "hydrogen_bonds_accepted": 0}, {"atoms": "Si2–F1", "group": "F", "length_ang": 1.726, "bond_order": 0.48, "charge": -0.61, "hydrogen_bonds_accepted": 1, "angle_from_the_leaving_atom": 86}, {"atoms": "Si2–N3", "group": "NH₂(Si)", "length_ang": 1.982, "bond_order": 0.43, "charge": -0.92, "hydrogen_bonds_accepted": 0, "angle_from_the_leaving_atom": 171}, {"atoms": "Si2–N5", "group": "NH(Si)", "length_ang": 1.785, "bond_order": 0.64, "charge": -1.19, "hydrogen_bonds_accepted": 0, "angle_from_the_leaving_atom": 95}, {"atoms": "Si2–F9", "group": "F", "length_ang": 1.708, "bond_order": 0.49, "charge": -0.63, "hydrogen_bonds_accepted": 0, "angle_from_the_leaving_atom": 89}, {"atoms": "Si2–O12", "group": "OH", "length_ang": 1.759, "bond_order": 0.55, "charge": -0.83, "hydrogen_bonds_accepted": 1, "angle_from_the_leaving_atom": 91}]}, "intermediate 5", "saddle 5", "intermediate 6", "saddle 6", "the products' complex"], "barrier_at_25_C_kJ_per_mol": {"ωB97M-V": 37.2, "PBE0-D3(BJ)": 43.5, "r²SCAN-D4": 40.6, "LC-ωPBE-D3(BJ)": 43.9, "CCSD(T)": 43.7, "ωB97M-V in C-PCM": 46.2}}, "other_minima": [{"point": "intermediate 11", "what": "an adduct", "molecules": "Si₄H₁₆N₃OF₂⁺ + 3 H₂O", "energy_without_thermal_terms_by_ωB97M-V_kJ_per_mol": -132.0, "note": "It's the same molecule as intermediate 4, but for its conformer and any protons away from the centre, with a like group named as the one that leaves. So no saddle need be crossed between them.", "centre": "Si2", "centre's_charge": 1.83, "centre's_neighbours": [{"atoms": "Si2–N7", "group": "NH₂(Si), which leaves", "length_ang": 1.975, "bond_order": 0.44, "charge": -0.92, "hydrogen_bonds_accepted": 0}, {"atoms": "Si2–F1", "group": "F", "length_ang": 1.695, "bond_order": 0.5, "charge": -0.61, "hydrogen_bonds_accepted": 0, "angle_from_the_leaving_atom": 89}, {"atoms": "Si2–N3", "group": "NH(Si)", "length_ang": 1.767, "bond_order": 0.67, "charge": -1.2, "hydrogen_bonds_accepted": 0, "angle_from_the_leaving_atom": 93}, {"atoms": "Si2–N5", "group": "NH₂(Si)", "length_ang": 1.955, "bond_order": 0.46, "charge": -0.92, "hydrogen_bonds_accepted": 0, "angle_from_the_leaving_atom": 173}, {"atoms": "Si2–F9", "group": "F", "length_ang": 1.698, "bond_order": 0.51, "charge": -0.64, "hydrogen_bonds_accepted": 0, "angle_from_the_leaving_atom": 86}, {"atoms": "Si2–O11", "group": "OH₂", "length_ang": 1.84, "bond_order": 0.45, "charge": -0.71, "hydrogen_bonds_accepted": 0, "angle_from_the_leaving_atom": 89}], "imaginary_modes_counted_as_real_per_cm": ["45i"]}], "net_reaction": {"about": "That bond's reaction with the neutral reagent, between separate molecules in the continuum with no explicit water, each at 1 mol/L but for water, which is pure. Against eight measured equilibria, ωB97M-V's net reactions are 28 kJ/mol (109%) too favourable for the four in which HF replaces a borate's OH, and 6 (47%) off on average for the rest. Against the NBS tables (Wagman et al., J. Phys. Chem. Ref. Data 11, Suppl. 2, 1982), ωB97M-V in SMD hydrates a lone HF 14 kJ/mol (43%) too weakly, and a water 4 kJ/mol (16%) too strongly, which by itself makes the side with HF too high.", "smiles": "F + F[Si](N[SiH3])(N[SiH3])N[SiH3] >> F[Si](F)(N[SiH3])N[SiH3] + N[SiH3]", "free_energy_at_25_C_kJ_per_mol": {"ωB97M-V": -67.5, "PBE0-D3(BJ)": -61.6, "r²SCAN-D4": -72.6, "LC-ωPBE-D3(BJ)": -59.2, "CCSD(T)": -67.9, "ωB97M-V in C-PCM": -68.1}, "energy_without_thermal_terms_by_ωB97M-V_kJ_per_mol": -60.4}, "other_saddles_or_held_points": {"about": "These are the structures' own B3LYP-D4 energies, with no thermal terms, above the reactants' complex. None is on the paths above.", "list": [{"between": ["intermediate 11", "intermediate 10"], "is_a_saddle": true, "energy_kJ_per_mol": -43.9, "changing_bonds_ang": ["O–H 1.21", "O–H 1.21"]}, {"between": ["intermediate 6", "intermediate 4"], "is_a_saddle": true, "energy_kJ_per_mol": -30.7, "changing_bonds_ang": ["N–H 1.66", "O–H 1.03", "O–H 1.20", "O–H 1.57", "O–H 1.22", "O–H 1.02"]}, {"between": ["intermediate 3", "an adduct"], "is_a_saddle": true, "energy_kJ_per_mol": -29.3, "changing_bonds_ang": ["N–H 1.33", "O–H 1.20"]}, {"between": ["intermediate 6", "intermediate 10"], "is_a_saddle": true, "energy_kJ_per_mol": -28.3, "changing_bonds_ang": ["N–H 1.68", "O–H 1.22", "O–H 1.03", "O–H 1.20"]}, {"between": ["the reactants' complex", "an adduct"], "is_a_saddle": true, "energy_kJ_per_mol": 23.6, "changing_bonds_ang": ["Si–F 2.65", "O–H 1.51", "O–H 1.03"]}]}, "starts_in_the_search": 9097, "doubts": ["Some of these results are doubtful; see the notes after them."], "series": ["SiF–NHSiH₃, with F or NHSiH₃ on the centre, in which what changes is the number of NHSiH₃ groups on the centre", "Si(NHSiH₃)₂F–NHSiH₃ with each etchant"], "structures_ang": {"the separate cluster": ["F 2.335 0.497 1.567", "Si 1.005 0.212 0.675", "N 0.763 -1.472 0.594", "Si -0.725 -2.318 0.884", "N 1.253 0.856 -0.883", "Si 0.947 0.055 -2.392", "N -0.323 0.971 1.425", "Si -1.495 1.994 0.653", "H 1.566 -2.056 0.354", "H -1.124 -2.294 2.315", "H -0.524 -3.727 0.468", "H -1.836 -1.725 0.099", "H 1.613 1.810 -0.951", "H 1.922 -1.033 -2.667", "H 1.054 1.072 -3.465", "H -0.410 -0.544 -2.410", "H -0.460 0.817 2.426", "H -0.924 3.302 0.241", "H -2.584 2.236 1.629", "H -2.053 1.347 -0.560"], "the reactants' complex": ["F 0.661 2.235 1.661", "Si -0.234 0.948 1.286", "N -1.820 1.319 1.718", "Si -3.216 0.280 1.864", "N 0.351 -0.517 1.853", "Si 0.111 -1.317 3.384", "N -0.035 0.908 -0.517", "Si -1.047 2.050 -1.527", "F 1.711 -2.330 -0.020", "O -0.619 -1.724 -1.295", "O 2.782 -1.179 -1.781", "O 2.719 1.425 -1.015", "O 0.805 -1.192 -3.599", "H -2.002 2.311 1.897", "H -2.771 -1.089 1.518", "H -4.284 0.717 0.934", "H -3.751 0.306 3.247", "H 0.948 -1.047 1.200", "H -0.889 -0.534 4.144", "H 1.376 -1.390 4.155", "H -0.385 -2.696 3.160", "H 0.978 1.066 -0.745", "H -0.980 3.367 -0.868", "H -2.408 1.487 -1.538", "H -0.423 2.051 -2.863", "H 2.232 -1.796 -0.831", "H 0.072 -2.180 -0.768", "H -0.252 -0.073 -0.842", "H -1.470 -2.103 -1.026", "H 2.117 -1.168 -2.527", "H 2.867 -0.231 -1.504", "H 2.923 2.089 -1.693", "H 3.218 1.697 -0.228", "H 0.125 -1.392 -2.918", "H 0.590 -0.300 -3.916"], "saddle 1": ["F 2.305 0.555 -0.946", "Si 1.219 -0.211 -0.004", "N 0.041 -0.763 -1.073", "Si -0.355 -0.217 -2.676", "N 2.161 -1.245 0.936", "Si 3.857 -1.617 0.802", "N 0.662 1.236 0.962", "Si 1.900 2.416 1.608", "F -0.448 -1.039 1.782", "O -1.236 2.764 -0.448", "O -3.332 0.961 -0.247", "O -2.649 -1.248 0.971", "O -2.213 -2.997 -0.985", "H -0.520 -1.558 -0.758", "H -0.021 1.223 -2.785", "H 0.392 -0.953 -3.729", "H -1.805 -0.423 -2.899", "H 1.650 -1.734 1.672", "H 4.706 -0.446 1.134", "H 4.200 -2.050 -0.575", "H 4.136 -2.714 1.757", "H -0.044 1.782 0.402", "H 2.318 3.234 0.456", "H 1.201 3.211 2.636", "H 3.003 1.616 2.168", "H -1.591 -1.137 1.378", "H 0.108 0.818 1.731", "H -1.420 3.612 -0.013", "H -0.974 2.995 -1.355", "H -4.067 1.428 0.178", "H -2.608 1.627 -0.326", "H -2.911 -0.379 0.523", "H -2.589 -1.931 0.242", "H -2.764 -2.886 -1.777", "H -2.311 -3.931 -0.740"], "intermediate 1": ["F -1.341 -1.733 0.015", "Si -0.460 -0.510 0.819", "N -0.462 -1.401 2.284", "Si -1.343 -2.850 2.644", "N -1.584 0.726 0.293", "Si -1.769 2.274 1.101", "N 0.949 -0.878 -0.366", "Si 2.084 -2.203 0.169", "F 0.561 0.717 1.504", "O 2.317 2.434 0.264", "O -0.211 -1.135 -3.057", "O -0.857 1.285 -2.296", "O 1.277 2.593 -2.213", "H 0.032 -0.978 3.068", "H -2.804 -2.704 2.421", "H -1.117 -3.143 4.083", "H -0.880 -4.018 1.853", "H -2.479 0.328 -0.003", "H -3.078 2.821 0.669", "H -1.766 2.156 2.580", "H -0.698 3.208 0.688", "H 1.502 -0.026 -0.535", "H 3.085 -2.340 -0.909", "H 1.272 -3.420 0.324", "H 2.696 -1.752 1.431", "H 1.692 1.909 0.805", "H 0.556 -1.126 -1.296", "H 2.374 3.296 0.705", "H 1.659 2.574 -1.292", "H -0.962 -1.734 -3.203", "H 0.358 -1.235 -3.838", "H -0.637 0.381 -2.693", "H -1.133 1.107 -1.332", "H 1.132 3.529 -2.422", "H 0.036 1.848 -2.263"], "saddle 2": ["F 0.024 -1.899 -0.848", "Si 0.769 -0.720 0.120", "N 2.339 -1.354 -0.135", "Si 3.854 -0.795 0.500", "N -0.348 -1.092 1.476", "Si 0.237 -0.984 3.160", "N 0.138 0.573 -1.057", "Si 1.301 1.114 -2.347", "F 1.412 0.563 1.069", "O -1.039 2.735 0.515", "O -2.071 -0.313 -2.698", "O -3.837 -0.261 -0.589", "O -2.295 0.511 1.377", "H 2.389 -2.196 -0.708", "H 3.900 -0.806 1.983", "H 4.194 0.577 0.047", "H 4.895 -1.725 -0.007", "H -0.816 -1.990 1.310", "H 0.121 0.415 3.620", "H 1.631 -1.460 3.271", "H -0.657 -1.853 3.959", "H -0.704 0.220 -1.558", "H 2.480 1.679 -1.671", "H 0.583 2.130 -3.142", "H 1.625 -0.079 -3.150", "H -1.909 -1.173 -3.120", "H -0.502 3.195 1.180", "H -0.180 1.407 -0.523", "H -1.546 3.431 0.068", "H -2.313 0.283 -3.425", "H -3.254 -0.346 -1.382", "H -2.910 0.210 0.630", "H -4.210 -1.144 -0.446", "H -1.931 1.398 1.111", "H -1.368 -0.249 1.408"], "intermediate 2": ["F 0.002 -1.647 -1.030", "Si 0.729 -0.504 0.000", "N 2.300 -1.070 -0.325", "Si 3.815 -0.475 0.296", "N -0.377 -1.080 1.365", "Si 0.291 -1.104 3.065", "N -0.036 0.840 -1.004", "Si 0.897 1.356 -2.482", "F 1.316 0.676 1.077", "O -0.814 2.970 0.776", "O -2.624 -2.528 -1.353", "O -2.798 0.192 -1.384", "O -2.460 0.740 1.317", "H 2.368 -1.860 -0.966", "H 3.916 -0.610 1.769", "H 4.040 0.948 -0.056", "H 4.877 -1.298 -0.334", "H -0.782 -1.994 1.126", "H 0.151 0.255 3.611", "H 1.690 -1.560 2.991", "H -0.554 -2.071 3.795", "H -1.002 0.560 -1.298", "H 2.180 1.896 -1.998", "H 0.073 2.386 -3.143", "H 1.069 0.156 -3.320", "H -2.786 -3.033 -2.165", "H -0.179 3.292 1.435", "H -0.192 1.677 -0.399", "H -1.229 3.768 0.412", "H -1.654 -2.440 -1.297", "H -2.883 -0.788 -1.479", "H -2.759 0.591 0.391", "H -3.398 0.586 -2.035", "H -1.970 1.589 1.268", "H -1.215 -0.416 1.374"], "intermediate 3": ["F -0.560 0.337 2.347", "Si -0.889 0.316 0.691", "N -1.098 -1.519 0.811", "Si -2.096 -2.385 -0.443", "N 0.828 0.923 0.389", "Si 1.050 2.729 0.501", "N -2.174 1.429 0.794", "Si -3.161 2.068 -0.488", "F -1.076 0.156 -0.997", "O 1.843 -2.242 -1.956", "O 2.695 -0.421 2.095", "O 1.435 -2.541 0.741", "O 1.855 0.521 -2.264", "H -1.435 -1.747 1.756", "H -1.266 -2.542 -1.648", "H -2.410 -3.698 0.159", "H -3.324 -1.604 -0.674", "H 1.495 0.477 1.058", "H 2.493 2.969 0.309", "H 0.242 3.319 -0.581", "H 0.593 3.144 1.839", "H -2.395 1.767 1.730", "H -3.949 1.017 -1.177", "H -4.099 3.030 0.143", "H -2.358 2.785 -1.508", "H 2.734 0.900 -2.425", "H 1.023 -2.569 -2.358", "H 3.640 -0.238 1.968", "H 1.157 0.655 -0.563", "H 1.657 -2.435 -0.218", "H 2.555 -0.385 3.055", "H 1.977 -1.874 1.215", "H -0.112 -1.944 0.800", "H 1.836 -1.272 -2.128", "H 1.294 0.873 -2.973"], "saddle 3": ["F -0.895 0.453 0.768", "Si 0.446 0.864 -0.146", "N 0.953 -0.947 -0.096", "Si 2.473 -1.319 0.824", "N -0.678 2.113 -1.034", "Si -2.080 2.850 -0.142", "N 1.343 1.683 1.060", "Si 1.036 1.922 2.750", "F 1.489 1.042 -1.435", "O -0.961 -2.671 1.247", "O -2.757 -2.048 -0.782", "O -1.108 -0.352 -2.186", "O 1.141 -1.911 -2.847", "H 1.071 -1.306 -1.064", "H 2.199 -1.088 2.252", "H 2.756 -2.747 0.565", "H 3.549 -0.459 0.302", "H -1.038 1.562 -1.834", "H -3.161 1.850 -0.118", "H -2.473 4.039 -0.929", "H -1.617 3.237 1.200", "H 2.190 2.140 0.719", "H 0.174 3.100 3.029", "H 0.376 0.728 3.327", "H 2.341 2.141 3.422", "H -3.521 -1.587 -0.406", "H -2.198 -2.291 -0.008", "H 0.199 -1.528 0.322", "H -1.191 -2.378 2.143", "H -1.725 -0.961 -1.712", "H -0.735 -3.610 1.339", "H -0.086 2.841 -1.453", "H 1.102 -2.862 -3.033", "H -0.447 -0.931 -2.615", "H 1.835 -1.566 -3.430"], "intermediate 4": ["F -0.876 0.362 0.827", "Si 0.386 0.544 -0.282", "N 1.050 -1.237 0.145", "Si 2.617 -1.329 1.035", "N -0.445 2.205 -0.946", "Si -2.133 2.598 -0.429", "N 1.416 1.360 0.906", "Si 1.034 1.854 2.508", "F 1.509 0.652 -1.529", "O -1.002 -2.767 1.614", "O -2.444 -2.038 -0.615", "O -0.750 -0.290 -1.510", "O 0.283 -1.362 -3.679", "H 1.129 -1.779 -0.724", "H 2.398 -0.976 2.448", "H 3.028 -2.753 0.949", "H 3.625 -0.492 0.363", "H -0.406 2.178 -1.973", "H -3.003 1.456 -0.760", "H -2.543 3.794 -1.201", "H -2.109 2.905 1.011", "H 2.267 1.772 0.527", "H -0.009 2.914 2.589", "H 0.556 0.723 3.344", "H 2.270 2.402 3.127", "H -3.292 -1.644 -0.358", "H -2.032 -2.347 0.228", "H 0.329 -1.745 0.693", "H -1.299 -2.413 2.468", "H -1.441 -0.946 -1.158", "H -0.851 -3.713 1.772", "H 0.181 2.976 -0.684", "H -0.251 -1.203 -4.474", "H -0.344 -0.671 -2.347", "H 1.154 -0.987 -3.886"], "saddle 4": ["F 1.411 -2.469 -0.285", "Si 0.436 -1.089 -0.526", "N 1.745 -0.584 -1.924", "Si 2.916 0.743 -1.570", "N -0.718 -1.809 0.888", "Si -1.984 -3.010 0.437", "N -0.519 0.381 -0.762", "Si -1.730 0.684 -1.937", "F -0.457 -1.919 -1.710", "O 0.573 1.345 2.301", "O -1.954 0.420 2.441", "O 1.453 -0.262 0.729", "O 0.440 3.606 0.888", "H 1.200 -0.338 -2.759", "H 3.567 1.085 -2.855", "H 2.177 1.908 -1.055", "H 3.918 0.224 -0.621", "H -0.109 -2.228 1.601", "H -2.965 -2.347 -0.439", "H -1.332 -4.168 -0.200", "H -2.636 -3.430 1.700", "H -0.288 1.191 -0.193", "H -1.253 0.486 -3.336", "H -2.949 -0.156 -1.791", "H -2.145 2.107 -1.800", "H -2.353 0.225 3.304", "H -2.601 0.978 1.981", "H 2.262 -1.430 -2.195", "H 0.543 2.223 1.823", "H 2.094 -0.837 1.174", "H 1.033 0.527 1.507", "H -1.173 -1.013 1.369", "H 0.815 4.399 1.303", "H -0.375 1.074 2.438", "H 0.956 3.485 0.074"], "intermediate 5": ["F 1.418 -2.491 -0.295", "Si 0.457 -1.088 -0.514", "N 1.745 -0.594 -1.944", "Si 2.879 0.763 -1.600", "N -0.710 -1.820 0.897", "Si -1.980 -3.007 0.434", "N -0.524 0.369 -0.766", "Si -1.706 0.659 -1.969", "F -0.450 -1.925 -1.697", "O 0.520 1.357 2.328", "O -1.941 0.458 2.456", "O 1.449 -0.263 0.702", "O 0.474 3.585 0.991", "H 1.193 -0.378 -2.783", "H 3.524 1.112 -2.889", "H 2.119 1.920 -1.101", "H 3.901 0.282 -0.652", "H -0.101 -2.244 1.606", "H -2.958 -2.335 -0.437", "H -1.337 -4.168 -0.208", "H -2.641 -3.437 1.690", "H -0.288 1.186 -0.210", "H -1.201 0.455 -3.359", "H -2.928 -0.181 -1.848", "H -2.133 2.082 -1.857", "H -2.327 0.299 3.333", "H -2.588 1.006 1.984", "H 2.279 -1.435 -2.196", "H 0.513 2.252 1.847", "H 2.115 -0.831 1.115", "H 0.949 0.653 1.646", "H -1.158 -1.023 1.379", "H 1.019 4.299 1.362", "H -0.442 1.074 2.441", "H 0.858 3.405 0.117"], "saddle 5": ["F 1.681 -2.350 -0.420", "Si 0.615 -1.013 -0.506", "N 1.808 -0.324 -1.941", "Si 2.960 0.994 -1.505", "N -0.470 -1.954 0.849", "Si -1.902 -2.915 0.313", "N -0.529 0.406 -0.640", "Si -1.491 0.715 -2.065", "F -0.269 -1.828 -1.722", "O 1.318 2.145 2.004", "O -2.159 0.538 1.453", "O 1.517 -0.183 0.724", "O -1.131 2.239 2.822", "H 1.238 -0.035 -2.746", "H 3.609 1.421 -2.767", "H 2.189 2.115 -0.939", "H 3.970 0.448 -0.582", "H 0.181 -2.578 1.340", "H -2.806 -2.031 -0.440", "H -1.415 -4.059 -0.478", "H -2.572 -3.396 1.543", "H -0.075 1.267 -0.324", "H -0.712 0.619 -3.330", "H -2.642 -0.209 -2.151", "H -2.004 2.106 -1.958", "H -1.577 0.480 0.589", "H -3.064 0.779 1.190", "H 2.335 -1.135 -2.289", "H 1.516 2.834 1.352", "H 2.231 -0.707 1.111", "H 1.397 1.283 1.507", "H -0.760 -1.279 1.566", "H -1.689 1.381 2.149", "H -0.151 2.241 2.531", "H -1.146 1.984 3.760"], "intermediate 6": ["F 1.660 -1.851 -0.033", "Si 0.373 -0.777 -0.286", "N 1.430 0.176 -1.617", "Si 3.219 -0.100 -1.617", "N -0.737 -1.810 0.937", "Si 0.099 -2.978 2.038", "N -1.100 0.441 -0.594", "Si -2.356 0.030 -1.824", "F -0.211 -1.755 -1.546", "O 0.378 2.866 1.565", "O -2.222 0.424 2.098", "O 0.884 0.268 0.977", "O 0.433 2.895 -1.167", "H 1.251 1.192 -1.523", "H 3.792 0.912 -2.531", "H 3.718 0.106 -0.246", "H 3.474 -1.458 -2.129", "H -1.284 -1.145 1.516", "H 0.583 -4.109 1.228", "H 1.178 -2.260 2.739", "H -0.925 -3.436 3.004", "H -0.700 1.370 -0.832", "H -1.712 -0.013 -3.149", "H -2.979 -1.250 -1.440", "H -3.353 1.122 -1.771", "H -1.564 0.608 0.320", "H -1.825 0.988 2.780", "H 1.067 -0.061 -2.549", "H -0.521 2.936 1.921", "H 1.684 -0.013 1.441", "H 0.524 1.895 1.428", "H -1.443 -2.327 0.397", "H -3.169 0.400 2.302", "H -0.032 3.606 -1.632", "H 0.385 3.109 -0.203"], "saddle 6": ["F 1.188 -2.594 -0.711", "Si 0.650 -1.076 -0.441", "N 1.875 -0.348 -1.720", "Si 3.628 -0.292 -1.257", "N -0.710 -1.737 0.754", "Si -2.104 -2.672 0.060", "N -0.693 1.630 0.109", "Si -2.161 1.927 -0.746", "F -0.539 -0.815 -1.539", "O 1.299 2.437 -2.176", "O 0.604 0.235 3.195", "O 1.493 -0.321 0.734", "O -2.103 -0.021 2.700", "H 1.585 0.634 -1.927", "H 4.385 -0.244 -2.528", "H 3.847 0.939 -0.479", "H 3.963 -1.514 -0.504", "H -0.236 -2.313 1.463", "H -3.059 -1.692 -0.484", "H -1.577 -3.583 -0.971", "H -2.698 -3.428 1.183", "H 0.149 2.086 -0.242", "H -1.881 1.810 -2.197", "H -3.171 0.922 -0.335", "H -2.770 3.272 -0.518", "H -0.700 1.643 1.127", "H 0.859 1.138 3.437", "H 1.758 -0.843 -2.613", "H 0.626 2.584 -2.860", "H 1.141 -0.148 1.648", "H 2.089 2.891 -2.511", "H -1.120 -0.959 1.303", "H -0.378 0.249 3.131", "H -2.653 0.767 2.572", "H -2.587 -0.564 3.342"], "the products' complex": ["F -0.004 -0.388 -1.596", "Si 0.879 -1.349 -0.603", "N 2.284 0.020 -0.701", "Si 3.208 0.130 -2.255", "N 0.673 -1.123 1.097", "Si -0.192 -2.211 2.157", "N -1.027 1.463 0.842", "Si -1.588 2.358 2.321", "F -0.377 -2.526 -0.626", "O -3.213 0.800 -0.735", "O 1.965 -2.379 -1.319", "O 1.057 2.704 -0.620", "O -3.023 -1.905 -1.091", "H 2.957 -0.131 0.062", "H 4.320 -0.835 -2.194", "H 3.728 1.513 -2.342", "H 2.283 -0.141 -3.369", "H -3.166 -0.178 -0.889", "H -1.656 -2.124 1.943", "H 0.113 -1.770 3.542", "H 0.227 -3.627 2.008", "H -0.548 0.567 1.062", "H -0.380 2.645 3.119", "H -2.522 1.455 3.018", "H -2.244 3.583 1.828", "H 1.635 -3.268 -1.519", "H -2.097 -2.162 -0.905", "H 1.862 0.949 -0.516", "H -1.831 1.222 0.200", "H 1.526 3.445 -0.204", "H -3.553 -2.391 -0.442", "H 1.371 -0.558 1.582", "H -3.192 1.196 -1.619", "H 0.858 3.005 -1.521", "H -0.333 2.011 0.283"], "saddle 7": ["F -2.628 0.300 0.751", "Si -1.380 -0.043 -0.233", "N -1.319 1.273 -1.281", "Si -2.123 2.816 -1.146", "N -1.658 -1.635 -0.704", "Si -3.000 -2.675 -0.298", "N -0.015 0.015 0.983", "Si -0.419 0.034 2.774", "F 2.136 1.886 0.896", "O 3.574 0.045 1.320", "O 2.145 1.762 -1.872", "O 2.025 -1.877 0.312", "O 0.898 -0.644 -1.790", "H -0.708 1.170 -2.091", "H -1.442 3.744 -2.078", "H -2.023 3.318 0.245", "H -3.561 2.731 -1.504", "H -0.946 -2.060 -1.299", "H -4.290 -2.068 -0.706", "H -2.787 -3.947 -1.026", "H -3.058 -2.939 1.161", "H 0.599 0.834 0.797", "H -1.071 1.326 3.042", "H 0.881 -0.096 3.458", "H -1.297 -1.125 3.010", "H 2.196 1.928 -0.908", "H 2.801 1.078 1.118", "H 0.736 -0.980 -2.684", "H 3.077 -0.755 0.989", "H 3.065 1.772 -2.177", "H 0.622 -0.800 0.821", "H 1.759 -1.652 -0.613", "H 2.096 -2.841 0.368", "H 3.711 -0.092 2.272", "H 1.407 0.201 -1.908"], "intermediate 7": ["F -1.324 -1.663 -0.103", "Si -0.152 -0.468 0.239", "N 0.559 -1.447 1.451", "Si -0.028 -2.966 2.056", "N -1.384 0.745 0.384", "Si -3.031 0.397 0.879", "N 0.522 -0.734 -1.489", "Si 1.946 -1.889 -1.601", "F 0.315 1.735 -3.314", "O -1.859 1.694 -2.300", "O 1.206 0.778 0.444", "O 1.669 1.612 2.855", "O 1.581 2.785 -1.123", "H 2.348 1.085 3.307", "H -1.404 -2.871 2.602", "H 0.889 -3.362 3.154", "H -0.016 -4.035 1.027", "H -1.718 1.348 -1.380", "H -3.818 -0.157 -0.247", "H -3.625 1.692 1.291", "H -3.097 -0.546 2.020", "H -0.244 -1.109 -2.067", "H 3.007 -1.342 -0.742", "H 2.330 -1.900 -3.026", "H 1.444 -3.197 -1.151", "H 0.775 0.154 -1.950", "H -2.456 1.061 -2.733", "H 1.392 -1.095 1.921", "H -0.641 1.712 -2.919", "H 0.877 1.524 3.411", "H 1.315 1.585 -0.174", "H -1.052 1.656 0.704", "H 1.394 1.093 1.390", "H 1.106 3.578 -0.829", "H 1.175 2.544 -1.984"], "intermediate 8": ["F -0.672 -1.891 0.086", "Si -0.059 -0.331 0.449", "N 0.064 -0.714 2.108", "Si -0.341 -2.217 2.883", "N -1.663 0.403 -0.152", "Si -3.021 -0.717 -0.650", "N 1.175 -0.536 -0.792", "Si 1.951 -2.116 -1.025", "F 0.319 -0.141 -3.172", "O -1.335 1.930 -2.541", "O 0.478 1.407 0.785", "O 2.573 1.773 2.270", "O 0.508 3.220 -1.026", "H 3.106 0.964 2.343", "H -1.776 -2.566 2.737", "H -0.046 -2.033 4.326", "H 0.462 -3.356 2.377", "H -1.504 1.042 -0.967", "H -2.571 -1.457 -1.839", "H -4.134 0.197 -0.987", "H -3.369 -1.564 0.501", "H 0.616 -0.276 -2.217", "H 2.201 -2.797 0.265", "H 3.242 -1.840 -1.696", "H 1.112 -2.970 -1.891", "H 1.874 0.212 -0.771", "H -2.063 2.255 -3.092", "H 0.379 0.018 2.743", "H -0.863 1.250 -3.063", "H 2.341 2.000 3.185", "H 0.513 2.121 0.047", "H -2.004 1.041 0.583", "H 1.293 1.540 1.374", "H -0.143 2.886 -1.690", "H 1.358 3.262 -1.491"], "saddle 8": ["F -1.743 -1.837 -0.102", "Si -0.396 -0.783 0.094", "N -0.115 -1.421 1.658", "Si -0.969 -2.721 2.433", "N -1.646 0.619 -0.085", "Si -2.140 1.390 1.502", "N 0.264 -1.377 -1.467", "Si 2.030 -1.340 -1.729", "F -0.775 -0.084 -3.260", "O -0.474 2.492 -2.913", "O 0.877 0.418 0.177", "O 2.364 0.715 2.397", "O 1.192 2.545 -1.031", "H 2.957 -0.024 2.608", "H -2.400 -2.410 2.669", "H -0.313 -2.925 3.750", "H -0.892 -3.995 1.674", "H -2.488 0.268 -0.561", "H -2.865 0.349 2.249", "H -3.007 2.530 1.146", "H -0.899 1.820 2.166", "H -0.120 -2.304 -1.682", "H 2.433 -0.009 -2.219", "H 2.294 -2.354 -2.779", "H 2.764 -1.708 -0.500", "H -0.280 -0.683 -2.412", "H -1.328 2.881 -2.666", "H 0.665 -1.041 2.192", "H -0.649 1.527 -3.079", "H 1.873 0.880 3.218", "H 1.070 1.607 -0.515", "H -1.271 1.352 -0.702", "H 1.407 0.502 1.010", "H 0.499 2.558 -1.820", "H 2.083 2.563 -1.421"], "intermediate 9": ["F -2.107 1.082 -0.565", "Si -0.449 0.977 -0.182", "N -0.012 1.789 -1.620", "Si -1.088 2.300 -2.892", "N -0.650 -0.864 -0.194", "Si -2.174 -1.540 0.550", "N 1.457 0.745 0.324", "Si 2.653 -0.007 -0.824", "F 1.550 -2.135 1.049", "O 0.228 0.589 3.726", "O -0.654 1.648 1.328", "O 0.854 -1.937 3.310", "O -0.703 -1.706 -2.860", "H 0.951 2.092 -1.755", "H -0.230 2.892 -3.948", "H -2.067 3.324 -2.451", "H -1.837 1.156 -3.469", "H 0.991 1.106 4.025", "H -1.826 -2.921 0.944", "H -2.510 -0.721 1.727", "H -3.222 -1.525 -0.484", "H 1.488 0.239 1.219", "H 3.808 -0.480 -0.039", "H 3.042 1.087 -1.737", "H 1.976 -1.090 -1.556", "H 0.157 -1.369 0.220", "H 0.193 -1.621 -3.224", "H -0.062 1.015 2.886", "H 0.601 -0.976 3.478", "H 1.791 1.687 0.569", "H -1.552 1.960 1.520", "H 1.242 -2.067 2.063", "H 0.053 -2.462 3.468", "H -0.651 -1.165 -1.207", "H -1.242 -1.103 -3.398"], "saddle 9": ["F -0.955 -2.034 -0.485", "Si 0.104 -0.811 -0.013", "N 0.413 -1.449 1.569", "Si -0.133 -2.924 2.273", "N -1.473 0.279 0.346", "Si -3.123 -0.396 0.024", "N 1.438 -1.734 -1.062", "Si 3.159 -1.226 -0.807", "F -0.464 -0.174 -2.163", "O -1.155 3.193 -0.574", "O 1.101 0.534 -0.090", "O 0.656 2.831 1.438", "O -0.157 2.090 -2.724", "H 1.433 3.403 1.543", "H -1.608 -2.970 2.454", "H 0.504 -3.055 3.609", "H 0.236 -4.115 1.461", "H -1.395 1.190 -0.132", "H -3.242 -0.712 -1.409", "H -4.070 0.684 0.386", "H -3.327 -1.561 0.900", "H 1.335 -2.742 -0.897", "H 3.418 -0.017 -1.607", "H 3.978 -2.350 -1.322", "H 3.407 -1.053 0.633", "H 1.185 -1.608 -2.051", "H -0.516 3.245 0.176", "H 1.072 -0.915 2.133", "H -1.620 4.043 -0.604", "H 0.291 2.728 2.331", "H 0.921 1.307 0.484", "H -1.410 0.522 1.344", "H 0.787 2.304 -2.807", "H -0.289 0.883 -2.429", "H -0.500 2.608 -1.930"], "intermediate 10": ["F -1.616 -0.693 -0.356", "Si 0.066 -0.387 -0.590", "N -0.479 0.361 -2.342", "Si 0.635 1.525 -3.152", "N 1.810 -0.132 -0.874", "Si 2.894 -1.250 -1.609", "N 0.317 -1.241 1.171", "Si 1.794 -0.825 2.113", "F 0.190 -1.925 -1.323", "O -1.999 1.645 1.791", "O -1.681 -0.428 3.350", "O -0.188 1.180 0.167", "O -3.801 0.871 0.092", "H -0.658 -0.435 -2.966", "H 1.102 2.509 -2.159", "H -0.163 2.209 -4.196", "H 1.735 0.774 -3.779", "H 2.244 0.740 -0.577", "H 4.242 -0.618 -1.626", "H 2.541 -1.590 -3.013", "H 3.011 -2.538 -0.874", "H -0.507 -1.043 1.761", "H 2.943 -1.567 1.566", "H 1.539 -1.258 3.508", "H 1.988 0.635 2.074", "H -1.265 -0.281 4.215", "H 0.576 1.763 0.268", "H -1.400 0.797 -2.214", "H -2.821 1.431 1.236", "H -1.192 1.480 1.110", "H -1.921 0.899 2.468", "H 0.284 -2.255 1.015", "H -2.496 -0.921 3.539", "H -3.161 0.197 -0.221", "H -4.563 0.372 0.426"], "intermediate 11": ["F -1.790 -1.408 -0.793", "Si -0.448 -0.377 -0.694", "N 0.114 -1.145 0.795", "Si -0.497 -2.556 1.554", "N -1.505 0.987 0.226", "Si -3.266 0.680 0.467", "N 0.563 -1.631 -1.836", "Si 2.364 -1.505 -1.902", "F -0.901 0.390 -2.139", "O -0.387 1.441 2.938", "O 1.000 0.757 -0.687", "O 1.942 1.665 1.521", "O 1.145 2.718 -2.399", "H 2.643 1.117 1.906", "H -1.874 -2.416 2.100", "H 0.405 -2.884 2.691", "H -0.527 -3.734 0.641", "H -1.393 1.874 -0.280", "H -3.898 0.491 -0.852", "H -3.817 1.888 1.124", "H -3.416 -0.489 1.350", "H 0.305 -2.573 -1.520", "H 2.702 -0.326 -2.719", "H 2.847 -2.738 -2.565", "H 2.890 -1.429 -0.529", "H 0.185 -1.568 -2.790", "H -0.465 0.665 3.515", "H 0.927 -0.746 1.258", "H -0.681 2.191 3.479", "H 1.175 1.595 2.141", "H 1.036 1.504 -1.368", "H -1.082 1.153 1.157", "H 1.409 1.094 0.187", "H 0.379 2.699 -2.994", "H 1.914 2.615 -2.983"]}, "notes_on_the_results": {"doubts": ["For saddle 7: the surface is so flat that the vibrations don't confirm it as a saddle."]}, "run_times": ["search by a learned potential (OrbMol-v2) plus a model of solvation (35 atoms): 1,237 s on 32 vCPUs (AMD EPYC).", "convergence of saddles, with the descents to their ends, by B3LYP-D4 in C-PCM water, in PySCF, 14 runs (35 atoms): 429 to 2,134 s each on 16 vCPUs (AMD EPYC, Intel Xeon).", "relaxation of the lowest candidates by B3LYP-D4 in C-PCM water, in PySCF, 14 runs (35 atoms): 153 to 979 s each on 16 vCPUs (AMD EPYC, Intel Xeon).", "vibrations by B3LYP-D4 in C-PCM water, in PySCF, 22 runs (35 atoms): 912 to 1,951 s each on 32 vCPUs (AMD EPYC, Intel Xeon).", "def2-TZVPD single points in PySCF, in four functionals in SMD water, and in ωB97M-V also in C-PCM and a vacuum, 26 runs (35 atoms): 662 to 1,421 s each on 8 vCPUs (AMD EPYC, Intel Xeon).", "search by a learned potential (OrbMol-v2) plus a model of solvation, 4 runs (15 to 20 atoms): 138 to 392 s each on 16 vCPUs (AMD EPYC, Intel Xeon).", "relaxation of the lowest candidates by B3LYP-D4 in C-PCM water, in PySCF (20 atoms): 279 s on 8 vCPUs (AMD EPYC).", "vibrations by B3LYP-D4 in C-PCM water, in PySCF, 2 runs (15 to 20 atoms): 170 to 279 s each on 16 vCPUs (AMD EPYC).", "relaxation of the lowest candidates by B3LYP-D4 in C-PCM water, in PySCF, 8 runs (2 to 15 atoms): 12 to 218 s each on 4 vCPUs (AMD EPYC, Intel Xeon).", "vibrations by B3LYP-D4 in C-PCM water, in PySCF, 3 runs (2 to 15 atoms): 7 to 311 s each on 4 vCPUs (AMD EPYC).", "search by a learned potential (OrbMol-v2) plus a model of solvation, 2 runs (2 to 7 atoms): 11 to 22 s each on 4 vCPUs (AMD EPYC).", "def2-TZVPD single points in PySCF, in four functionals in SMD water, and in ωB97M-V also in C-PCM and a vacuum, 5 runs (2 to 20 atoms): 11 to 386 s each on 4 vCPUs (AMD EPYC)."]}